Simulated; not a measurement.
{"material": "amorphous SiO₂/largely crystalline HfO₂ with an oxide layer of 75% Ca and 25% Ra", "family": "dipole layers between amorphous silica and largely crystalline hafnia", "design": {"dopant": "Ca", "codopant": "Ra", "share": 25}, "added_cations_1e14_per_cm2": {"Ca": 5.44, "Ra": 1.81}, "method": "Learned potentials made this structure. NEP89 quenched the two films, and PET-MAD relaxed them, and then, with every mass set to 25 u, melted the middle of the stack at 5000 K, held it at 3200 K for 4.5 ps, cooled it to 1400 K in 9 ps and then to 100 K, and relaxed it. r²SCAN at 500 eV (PAW, Γ point, dipole correction) then relaxed it for up to 12 steps, towards 0.12 eV/Å. Atoms tagged 0 stayed where the potentials put them, and those tagged 2 moved as one body. The undoped stacks' and crystalline oxides' values were calculated beforehand in the DFT code, with the same PAW files. A threshold shift is the vacuum step of a blank, which is the same stack with a layer of HfO₂, less this stack's.", "check_against_measurements": "This method missed its check: for six elements, differences between mean shifts were 0.32 V off, where 0.25 was allowed and predicting no change gives 0.44. That supports a large change's direction, and not its size. The other quantities are unchecked. No measured shift was compared for Ca. No measured shift was compared for Ra.", "limits": "There is no silicon channel, gate metal or fixed charge, and the layer was put at the interface by hand. The potentials have no explicit long-range electrostatics. PET-MAD's energies favour large dipoles more than r²SCAN's do, so it probably exaggerates differences between layers. The slab's free faces can set its gap. The melt's height is fixed by an assumed volume for each oxide, which the added thickness mostly repeats.", "note": "This is one small glass. Its step scatters from glass to glass by 0.6 to 1.2 V, depending on the layer, so only the mean of many is a prediction. A state's shares are as the DFT code divides it among the atoms, and another division would give other shares.", "zero_of_the_shifts": "The blank only adds HfO₂ to HfO₂, which should shift nothing, yet its vacuum step lies 0.26 ± 0.05 V from that of the stack with no layer, for an unknown cause. So the zero of these shifts is unsure by about that much, and those from the blank were mostly more negative than the measured ones.", "threshold_shift_of_all_cells_V": {"mean": -1.107, "standard_error": 0.083, "cells": 127, "mean_from_the_stack_with_no_layer": -0.846}, "r2SCAN": {"vacuum_step_hafnia_less_silica_eV": 0.505, "slab_gap_eV": 3.31, "highest_filled_state_shares": {"O": 0.95, "Si": 0.01, "Hf": 0.03, "Ra": 0.01, "Ca": 0.01}, "lowest_empty_state_shares": {"O": 0.7, "Si": 0.2, "Hf": 0.0, "Ra": 0.0, "Ca": 0.1}, "threshold_shift_V": -1.887, "largest_force_left_eV_per_angstrom": 0.072, "dopants": {"Ca": {"effective_coordination_number": 4.57, "oxygen_bond_angstrom": 2.319, "share_of_its_oxygens_on_Si": 0.62, "share_of_its_oxygens_on_Hf": 0.46}, "Ra": {"effective_coordination_number": 6.3, "oxygen_bond_angstrom": 2.777, "share_of_its_oxygens_on_Si": 0.31, "share_of_its_oxygens_on_Hf": 0.85}}, "Si_O_Si_bridges": 42, "oxygens_on_one_Si": 12, "O_O_bonds": 0}, "structure_from_the_learned_potentials": {"cell_angstrom": [10.5, 10.5, 29.0], "elements": "O O O O O O O O Si O Si O O O Si O Si O O Si O Si O O Si Si Si O O O Si O O O Si O Si O O O Si O O O O O O O O Si Si Si Si O Si O O O O Si O O Si O Si O Si O O O Si Si Hf O O Hf Hf O O O O Hf O O O O O Hf O Hf O O O O Hf O O Hf O Hf O Hf O O O O O O Hf O O O O Hf Hf Hf O Hf O O Hf O O O Hf O Hf O O O Hf Hf O O Hf O Hf O O O Hf O Hf O Ra Ca O Ra Ca O Ca O Ca Ca O O O O O Ca", "tags": "0010101011011011001010000001111001010101011010001010001011110011101010112121222212122121111211212112121222112222121121221121221221221121111212111111111111111111", "positions_angstrom": [[5.346, 7.885, 5.612], [6.791, 5.822, 6.013], [7.512, 1.485, 10.388], [0.037, 2.566, 6.828], [4.046, 10.004, 15.016], [3.437, 4.273, 8.247], [8.744, 7.006, 10.815], [1.665, 0.792, 5.86], [3.944, 9.002, 11.682], [9.914, 0.854, 9.557], [1.586, 2.216, 6.622], [7.227, 4.525, 9.939], [0.531, 9.158, 10.438], [2.336, 8.826, 7.358], [8.327, 0.47, 9.495], [1.863, 3.334, 10.222], [7.77, 0.373, 6.461], [4.191, 5.452, 5.988], [6.474, 7.72, 9.821], [1.474, 7.513, 7.835], [5.72, 2.192, 12.125], [8.383, 5.905, 6.282], [7.542, 0.557, 8.056], [5.347, 9.317, 7.808], [9.937, 8.491, 6.072], [5.214, 8.133, 8.923], [2.143, 9.734, 5.997], [5.797, 1.72, 15.271], [4.742, 8.51, 13.027], [4.196, 8.53, 10.122], [0.086, 0.14, 10.868], [5.153, 6.782, 8.008], [8.458, 3.424, 8.148], [3.166, 2.506, 12.277], [2.932, 2.97, 9.062], [4.174, 0.132, 11.631], [5.375, 6.476, 6.411], [7.406, 8.834, 12.094], [8.534, 5.994, 7.907], [2.439, 8.429, 11.888], [9.028, 3.075, 6.65], [10.386, 0.275, 14.75], [9.824, 4.883, 9.998], [8.937, 9.77, 6.162], [0.639, 6.613, 11.611], [9.098, 7.178, 5.536], [3.725, 9.862, 5.556], [1.899, 6.135, 7.055], [9.487, 10.455, 12.042], [8.52, 4.809, 9.018], [4.2, 8.432, 14.729], [2.922, 4.879, 6.816], [5.168, 9.394, 6.18], [10.449, 7.977, 7.527], [8.686, 9.388, 12.98], [0.84, 8.941, 5.293], [8.351, 9.385, 9.737], [1.242, 1.095, 11.413], [8.373, 1.267, 16.256], [1.646, 2.652, 11.733], [6.382, 10.398, 5.747], [2.355, 1.893, 8.008], [1.352, 7.831, 10.828], [4.221, 2.246, 9.842], [8.948, 0.956, 14.776], [8.192, 1.866, 5.953], [4.351, 1.78, 11.478], [2.261, 3.598, 6.024], [1.803, 7.231, 9.386], [8.988, 4.465, 5.798], [9.728, 5.837, 11.353], [7.74, 8.21, 10.629], [3.958, 2.607, 23.282], [6.686, 0.862, 20.127], [2.669, 4.36, 23.652], [5.178, 7.881, 18.139], [1.292, 4.359, 22.182], [0.17, 9.61, 21.885], [7.95, 6.102, 21.691], [7.945, 9.604, 21.691], [4.189, 6.066, 17.913], [3.955, 9.607, 23.282], [10.488, 2.934, 15.99], [5.423, 6.108, 21.884], [5.109, 7.857, 23.703], [4.13, 4.143, 19.544], [2.696, 9.608, 21.699], [7.102, 2.938, 15.934], [9.144, 5.051, 12.619], [10.064, 4.041, 14.387], [6.765, 2.757, 17.969], [7.914, 7.856, 23.643], [9.116, 8.117, 19.364], [2.862, 7.542, 14.746], [1.292, 7.86, 22.184], [6.497, 9.429, 17.919], [2.664, 0.858, 23.653], [3.011, 9.682, 19.621], [5.523, 4.28, 16.309], [3.96, 6.107, 23.28], [1.593, 0.778, 20.032], [6.544, 4.359, 22.177], [3.915, 0.973, 19.064], [10.355, 7.86, 23.707], [5.111, 4.358, 23.704], [2.666, 7.86, 23.655], [8.656, 2.321, 13.908], [9.518, 5.853, 18.215], [9.203, 9.607, 23.274], [2.7, 6.111, 21.698], [0.173, 2.61, 21.886], [5.419, 9.61, 21.887], [7.056, 4.443, 19.94], [9.205, 2.608, 23.275], [5.649, 4.552, 18.232], [0.263, 7.49, 18.343], [5.106, 0.859, 23.706], [2.744, 2.56, 19.576], [7.913, 0.86, 23.64], [10.353, 0.858, 23.704], [0.35, 4.251, 17.484], [6.672, 7.827, 20.051], [7.916, 4.361, 23.652], [9.509, 8.203, 13.617], [6.536, 0.859, 22.174], [7.947, 2.616, 21.691], [7.695, 9.695, 19.52], [0.176, 6.11, 21.891], [10.358, 4.357, 23.706], [3.61, 9.168, 17.771], [1.29, 0.859, 22.182], [9.205, 6.106, 23.277], [1.966, 3.049, 17.82], [8.243, 4.518, 15.25], [6.539, 7.859, 22.174], [6.742, 6.298, 18.005], [2.931, 5.934, 19.579], [4.05, 7.813, 19.85], [1.498, 8.018, 19.879], [2.698, 2.605, 21.7], [8.021, 6.317, 19.564], [5.42, 2.61, 21.886], [8.048, 2.394, 19.511], [9.626, 3.203, 18.672], [0.375, 0.746, 17.351], [6.351, 2.719, 9.007], [0.607, 5.319, 15.559], [7.855, 7.009, 15.468], [4.928, 0.472, 16.98], [7.9, 10.298, 14.099], [7.75, 3.162, 11.949], [9.001, 0.62, 19.12], [0.948, 8.751, 14.631], [5.694, 0.36, 13.637], [1.599, 4.394, 20.124], [5.283, 7.75, 15.764], [1.641, 5.978, 17.98], [0.758, 3.404, 12.797], [0.247, 8.558, 16.778], [2.946, 5.722, 15.979]]}, "structure_after_r2SCAN": {"cell_angstrom": [10.5, 10.5, 29.0], "elements": "O O O O O O O O Si O Si O O O Si O Si O O Si O Si O O Si Si Si O O O Si O O O Si O Si O O O Si O O O O O O O O Si Si Si Si O Si O O O O Si O O Si O Si O Si O O O Si Si Hf O O Hf Hf O O O O Hf O O O O O Hf O Hf O O O O Hf O O Hf O Hf O Hf O O O O O O Hf O O O O Hf Hf Hf O Hf O O Hf O O O Hf O Hf O O O Hf Hf O O Hf O Hf O O O Hf O Hf O Ra Ca O Ra Ca O Ca O Ca Ca O O O O O Ca", "tags": "0010101011011011001010000001111001010101011010001010001011110011101010112121222212122121111211212112121222112222121121221121221221221121111212111111111111111111", "positions_angstrom": [[5.346, 7.885, 5.612], [6.791, 5.822, 6.013], [7.779, 1.519, 10.382], [0.037, 2.566, 6.828], [4.272, 10.163, 14.815], [3.437, 4.273, 8.247], [8.809, 7.023, 10.694], [1.665, 0.792, 5.86], [4.006, 9.023, 11.662], [10.068, 0.81, 9.353], [1.586, 2.216, 6.622], [7.249, 4.551, 9.96], [0.676, 9.185, 10.354], [2.336, 8.826, 7.358], [8.467, 0.474, 9.424], [1.907, 3.421, 10.214], [7.77, 0.373, 6.461], [4.191, 5.452, 5.988], [6.508, 7.801, 9.807], [1.474, 7.513, 7.835], [5.803, 2.232, 11.853], [8.383, 5.905, 6.282], [7.542, 0.557, 8.056], [5.347, 9.317, 7.808], [9.937, 8.491, 6.072], [5.214, 8.133, 8.923], [2.143, 9.734, 5.997], [5.995, 1.922, 14.996], [4.891, 8.535, 12.928], [4.194, 8.541, 10.098], [0.237, 0.185, 10.715], [5.153, 6.782, 8.008], [8.458, 3.424, 8.148], [3.23, 2.548, 12.265], [2.932, 2.97, 9.062], [4.213, 0.156, 11.593], [5.375, 6.476, 6.411], [7.579, 8.929, 12.012], [8.534, 5.994, 7.907], [2.505, 8.438, 11.899], [9.028, 3.075, 6.65], [10.577, 0.464, 14.584], [9.864, 4.882, 9.937], [8.937, 9.77, 6.162], [0.712, 6.618, 11.543], [9.098, 7.178, 5.536], [3.725, 9.862, 5.556], [1.899, 6.135, 7.055], [9.62, 10.581, 11.87], [8.52, 4.809, 9.018], [4.422, 8.572, 14.647], [2.922, 4.879, 6.816], [5.168, 9.394, 6.18], [10.449, 7.977, 7.527], [8.892, 9.504, 12.849], [0.84, 8.941, 5.293], [8.466, 9.382, 9.623], [1.395, 1.139, 11.252], [8.502, 1.378, 16.145], [1.71, 2.691, 11.695], [6.382, 10.398, 5.747], [2.355, 1.893, 8.008], [1.442, 7.847, 10.808], [4.193, 2.206, 9.793], [9.112, 1.077, 14.686], [8.192, 1.866, 5.953], [4.361, 1.789, 11.422], [2.261, 3.598, 6.024], [1.868, 7.218, 9.364], [8.988, 4.465, 5.798], [9.794, 5.874, 11.269], [7.827, 8.254, 10.558], [4.196, 2.882, 23.083], [6.907, 1.117, 19.928], [2.907, 4.635, 23.453], [5.434, 8.13, 17.948], [1.531, 4.634, 21.983], [0.409, 9.884, 21.686], [8.188, 6.377, 21.492], [8.183, 9.879, 21.492], [4.435, 6.317, 17.747], [4.193, 9.882, 23.084], [10.561, 3.168, 15.944], [5.662, 6.383, 21.685], [5.347, 8.132, 23.504], [4.37, 4.406, 19.371], [2.935, 9.882, 21.5], [7.294, 3.117, 15.742], [9.205, 5.118, 12.531], [10.193, 4.237, 14.335], [7.032, 3.013, 17.782], [8.153, 8.131, 23.444], [9.343, 8.366, 19.183], [3.084, 7.693, 14.737], [1.53, 8.135, 21.985], [6.747, 9.676, 17.718], [2.902, 1.132, 23.455], [3.279, 9.957, 19.432], [5.649, 4.423, 16.147], [4.199, 6.382, 23.081], [1.854, 1.056, 19.83], [6.782, 4.634, 21.978], [4.185, 1.251, 18.871], [10.594, 8.135, 23.508], [5.349, 4.633, 23.506], [2.905, 8.135, 23.456], [8.751, 2.456, 13.856], [9.75, 6.106, 18.045], [9.442, 9.882, 23.076], [2.939, 6.386, 21.5], [0.411, 2.885, 21.687], [5.658, 9.885, 21.688], [7.273, 4.703, 19.758], [9.443, 2.884, 23.076], [5.884, 4.783, 18.048], [0.49, 7.731, 18.174], [5.345, 1.134, 23.508], [2.998, 2.821, 19.376], [8.152, 1.135, 23.441], [10.592, 1.133, 23.505], [0.585, 4.494, 17.388], [6.902, 8.083, 19.851], [8.155, 4.636, 23.454], [9.793, 8.343, 13.41], [6.775, 1.134, 21.976], [8.185, 2.891, 21.493], [7.934, 9.96, 19.33], [0.414, 6.385, 21.692], [10.596, 4.632, 23.507], [3.861, 9.436, 17.577], [1.528, 1.134, 21.983], [9.443, 6.381, 23.079], [2.252, 3.332, 17.601], [8.373, 4.741, 15.107], [6.777, 8.134, 21.975], [6.98, 6.529, 17.813], [3.168, 6.209, 19.389], [4.298, 8.095, 19.661], [1.744, 8.288, 19.682], [2.937, 2.88, 21.501], [8.243, 6.57, 19.381], [5.659, 2.885, 21.687], [8.288, 2.641, 19.344], [9.892, 3.475, 18.605], [0.618, 0.973, 17.226], [6.384, 2.669, 9.203], [0.786, 5.52, 15.393], [8.246, 7.315, 15.497], [5.17, 0.707, 16.792], [8.112, 10.383, 13.99], [7.858, 3.268, 11.954], [9.242, 0.878, 18.984], [1.175, 8.921, 14.516], [5.93, 0.436, 13.472], [1.823, 4.672, 19.906], [5.561, 7.974, 15.644], [1.883, 6.244, 17.786], [0.776, 3.418, 12.714], [0.35, 8.746, 16.585], [3.245, 5.786, 15.855]]}, "run_times": ["melt and quench of 2 cells with the learned potential PET-MAD, 64 runs (160 atoms): 3,443 to 6,582 s each on 4 vCPUs (AMD EPYC, Intel Xeon).", "r²SCAN relaxation, 127 runs (160 atoms): 231 to 2,718 s each on 16 vCPUs (AMD EPYC, Intel Xeon).", "HSE06 single point, 4 runs (160 atoms): 812 to 946 s each on 16 vCPUs (Intel Xeon)."]}